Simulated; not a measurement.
{"formula": "ScZr4S8", "space_group": "R-3m", "property": "orbital make-up of the electronic states", "method": {"name": "r²SCAN, with Löwdin's projections of the states", "program": "our DFT code", "known_error": "In our tests on 61 crystals, our DFT code and VASP agreed within 0.05 eV on a centre and 1 point on a share nine times in ten, but another choice of orbitals often changes a share by 10 to 60% of itself, and typically moves a centre by 0.1 eV, or by 0.3 for an early metal's d and 0.7 for a metal's p."}, "notes": ["Our DFT code projects the states on free atoms' orbitals, made orthogonal by Löwdin's method, and our own script averages over energy, so counts and shares are approximate.", "A shell's centre is the mean energy of the middle 80% of its filled states, over all its element's atoms, and its marks are the means around their 10% and 90% points. Its count includes its share of the bonds, so a formally empty shell has one too.", "Energies are from the Fermi level, and states are counted down to −17 eV. A shell may have gaps between its marks, so its centre is a mean and needn't be a level. Weight in a distant band can pull a mark far out, and the centre too.", "Densities of states are of both spins, and are converged to about 5%, except beside narrow peaks and in dips. Those at the Fermi level are averaged over about 0.1 eV, so beside a steep edge they take in its tail.", "The rest of the states lies in shells that aren't named, such as most elements' outer s, or in no orbital, as between the atoms. Most metals' empty p shells aren't projected on, so their neighbours' counts and shares take in part of that weight.", "The d shell of Sc is wide enough to take in part of the neighbours' states, so its weight in the filled states and at the Fermi level can be too high."], "values": {"filled_shells": {"Sc 3d": {"electrons_per_atom": 1.8, "centre_eV": null, "lower_mark_eV": null, "upper_mark_eV": -0.4}, "Zr 4d": {"electrons_per_atom": 2.8, "centre_eV": null, "lower_mark_eV": null, "upper_mark_eV": -0.5}, "S 3p": {"electrons_per_atom": 4.6, "centre_eV": -4.17, "lower_mark_eV": -5.7, "upper_mark_eV": -2.6}}, "states_at_the_fermi_level_per_eV_per_atom": 0.34, "mean_states_per_eV_per_atom_in_ranges_from_the_fermi_level": {"−1.5 to 0 eV": 0.15, "−0.3 to 0 eV": 0.33, "0 to 0.3 eV": 0.4, "0 to 1.5 eV": 0.51}, "shares_at_the_fermi_level_percent": {"Zr 4d": 66, "S 3p": 17, "Sc 3d": 12, "the rest": 5}, "states_at_the_fermi_level_per_eV_per_atom_of_its_element": {"Sc 3d": 0.5, "Zr 4d": 0.73, "S 3p": 0.092}}, "structure": {"cell": {"a": 7.264, "c": 18.217}, "sites": [["Sc", "3a", 0, 0, 0], ["Zr", "3b", 0, 0, 0.5], ["Zr", "9d", 0.5, 0, 0.5], ["S", "6c", 0, 0, 0.2466], ["S", "18h", 0.1662, 0.8338, 0.5843]], "relaxed_in": "r²SCAN", "starting_structure": "a calculated one from the Alexandria database"}, "ground_state": {"method": "r²SCAN", "program": "our DFT code", "energy_above_hull_meV_per_atom": 6, "magnetic_order": "none"}, "notes_on_the_results": {"notes": ["Part of Sc 3d lies far down, among the s bands, which pull its lower mark down to −9.8 eV, and can pull its centre too, which comes out at −3.82 eV, so neither is given as a value.", "Part of Zr 4d lies far down, among the s bands, which pull its lower mark down to −10.6 eV, and can pull its centre too, which comes out at −4.25 eV, so neither is given as a value.", "Within 1.5 eV of the Fermi level the density of states, per eV and atom and averaged over about 0.1 eV, is highest (0.85) at the upper end of that range. Unaveraged, it is under 0.002, as in a gap or a very light band, from about −1.82 to −1.22 eV."]}, "run_times": {"this_property": ["Our DFT code, r²SCAN single point with density of states (13 atoms, 6×6×6 k-mesh, 11×11×11 k-mesh for the density of states): 25 s on 16 vCPUs (AMD EPYC)."]}}